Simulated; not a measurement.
{"formula": "CaNi3(CO3)4", "space_group": "R32", "property": "dielectric response", "method": {"name": "r²SCAN+U (U = 2.4 eV on Ni) finite displacements for the vibrations and the Born charges, by forces and Berry phases, and HSE06 perturbation theory for the electronic permittivity, at 0 K, in its magnetic order and averaged over that order's domains", "program": "dft", "known_error": "In our tests of this method on magnetic insulators in which HSE06 gave a value, most of them with a U, the electronic permittivity was typically 5% from the measured one (12 crystals, whose mean errors reached 10%), and the static one typically 7% (15, many measured at room temperature, whose mean errors reached 21%)."}, "notes": ["Perturbation theory here doesn't take r²SCAN with spin, so the electronic permittivity is HSE06's, on the same structure.", "The indices and the reflectance, at normal incidence, hold well below the gap and above the vibrations, and the polarisability is by Clausius and Mossotti's relation. A single permittivity is a mean over directions, and the single index and the reflectance follow from the mean electronic permittivity. The principal indices are listed lowest first, and the birefringence is their spread.", "Tensors have x along a and y in the plane of a and b, and a Born tensor is that of the atom at its site's listed position, with a row for each direction of the field. An element's sites are numbered in the structure's order.", "The listed frequencies are harmonic, at Γ and transverse, with each degenerate set given once. Stability away from Γ wasn't calculated.", "The static permittivity is for a cell that keeps its shape, so it leaves out any part from a piezoelectric strain.", "The remaining notes are on the crystal's structure and ground state.", "In our tests on oxides of divalent Mn or Ni, the gap in r²SCAN with a U was mostly too narrow, by up to 1.8 eV.", "r²SCAN+U can choose the wrong magnetic order, or give one to a crystal that really has none."], "caution": "The crystal's structure or ground state is in some doubt; see the notes after the results.", "values": {"static_permittivity": 8.78, "electronic_permittivity": 3.09, "ionic_permittivity": 5.69, "refractive_index": 1.76, "principal_refractive_indices": [1.617, 1.826, 1.826], "birefringence": 0.209, "reflectance_below_the_gap": 0.076, "electronic_polarisability_Å3_per_formula_unit": 19.6, "static_permittivity_tensor": [[7.76, 0, 0], [0, 7.76, 0], [0, 0, 10.8]], "electronic_permittivity_tensor": [[3.33, 0, 0], [0, 3.33, 0], [0, 0, 2.61]], "born_charges_e": [{"site": "Ca", "mean": 2.46, "tensor": [[2.48, 0, 0], [0, 2.48, 0], [0, 0, 2.41]]}, {"site": "Ni", "mean": 2.3, "tensor": [[2.39, 0, 0], [0, 2.32, -0.06], [0, -0.01, 2.19]]}, {"site": "C1", "mean": 2.47, "tensor": [[3.56, 0, 0], [0, 3.56, 0], [0, 0, 0.28]]}, {"site": "C2", "mean": 2.39, "tensor": [[3.41, 0, 0], [0, 3.29, 0.17], [0, 0.35, 0.47]]}, {"site": "O1", "mean": -1.62, "tensor": [[-2.81, 0, 0], [0, -1.16, -0.2], [0, -0.17, -0.88]]}, {"site": "O2", "mean": -1.6, "tensor": [[-2.86, 0, 0], [0, -1.08, -0.29], [0, -0.17, -0.86]]}, {"site": "O3", "mean": -1.56, "tensor": [[-2.61, 0.01, -0.18], [-0.11, -1.15, -0.2], [-0.29, -0.16, -0.91]]}], "infrared_active_frequencies_cm-1": [52, 112, 146, 157, 177, 181, 191, 210, 220, 227, 240, 278, 301, 323, 343, 355, 358, 359, 378, 698, 720, 733, 749, 838, 855, 862, 1114, 1411, 1434, 1485, 1507], "permittivity_that_each_adds": [1.87, 0.48, 0.01, 0.09, 0.07, 0.39, 0.0, 0.02, 0.03, 0.1, 0.82, 0.23, 0.08, 0.01, 0.07, 0.61, 0.16, 0.02, 0.05, 0.0, 0.0, 0.0, 0.01, 0.03, 0.0, 0.01, 0.0, 0.34, 0.05, 0.0, 0.12], "other_optical_frequencies_cm-1": [153, 270, 404, 715, 1107, 1126, 1443], "highest_polar_longitudinal_frequency_cm-1": 1614}, "structure": {"cell": {"a": 9.466, "c": 7.713}, "sites": [["Ca", "3a", 0, 0, 0], ["Ni", "9d", 0.5435, 0, 0], ["C", "3b", 0, 0, 0.5], ["C", "9e", 0.4547, 0, 0.5], ["O", "9e", 0.5913, 0, 0.5], ["O", "9e", 0.8643, 0, 0.5], ["O", "18f", 0.0109, 0.2078, 0.1823]], "relaxed_in": "r²SCAN+U (U = 2.4 eV on Ni)", "starting_structure": "a calculated one from the Open Quantum Materials Database"}, "ground_state": {"method": "r²SCAN+U", "program": "dft", "energy_above_hull_meV_per_atom": 22, "magnetic_order": "ferrimagnetic", "kind_of_order_is_decided_in_this_method": false}, "notes_on_the_results": {"notes": ["Of the 5.69 that the ions add to the mean permittivity, 1.87 comes from the vibration at 52 cm⁻¹ (kinetic energy 62% O, 24% Ca and 13% Ni), 0.82 from that at 240 cm⁻¹ (73% O and 15% Ni) and 0.61 from that at 355 cm⁻¹ (71% O and 22% Ni). The polar vibrations' mean frequency, weighted by what each adds and taken over inverse squares, is 85 cm⁻¹.", "The lowest optical vibration's kinetic energy is 62% O, 24% Ca and 13% Ni, and the highest one's 73% C and 27% O.", "For comparison, the crystal was relaxed again and calculated wholly in PBEsol, with a U of 6.2 eV on Ni. Its volume there is 0.2% smaller. Its gap on the k-mesh is then 3.41 eV. That gives a mean electronic permittivity of 3.40 and a static one of 8.92, with the lowest vibration at 58 cm⁻¹. That relaxation, and any run in PBEsol with phonons or Berry phases, count in this record's times, but not in its values.", "The remaining notes are on the crystal's structure and ground state.", "The magnetic order is undecided, since the lowest states are too close to rank with confidence.", "The gap depends on the order: in r²SCAN+U and on the same k-points, another state, with opposed spins and no net moment, has a gap that is 0.20 eV wider."]}, "run_times": {"this_property": ["r²SCAN+U finite-difference Γ-point phonons with their ground state (20 atoms, 54 k-points, spin-polarised): 7.4 min on 16 vCPUs (AMD EPYC).", "r²SCAN+U single point with Berry-phase polarisation (20 atoms, 4×4×4 k-mesh, spin-polarised): 36 s on 4 vCPUs (AMD EPYC).", "r²SCAN+U single point with Berry-phase polarisation, 60 runs (20 atoms, 4×4×4 k-mesh, spin-polarised): 13 to 26 s each on 16 vCPUs (AMD EPYC), summing to 17 min.", "HSE06 single point (20 atoms, 3×3×3 k-mesh, spin-polarised): 37 s on 16 vCPUs (AMD EPYC).", "HSE06 DFPT permittivity and Born charges with their ground state (20 atoms, 3×3×3 k-mesh, further k-points of its own for the field's response, spin-polarised): 2.9 min on 32 vCPUs (AMD EPYC).", "PBEsol+U single point (20 atoms, 54 k-points, spin-polarised): 23 s on 4 vCPUs (AMD EPYC).", "PBEsol+U single point (20 atoms, 200 k-points, spin-polarised): 23 s on 16 vCPUs (AMD EPYC).", "PBEsol+U relaxation (20 atoms, 54 k-points, spin-polarised, 5 steps): 13 s on 16 vCPUs (AMD EPYC).", "PBEsol+U single point with band energies, 3 runs (20 atoms, 200 k-points, spin-polarised): from 24 s (bands at 33 k-points) to 35 s (bands at 116 k-points) on 16 vCPUs (AMD EPYC), summing to 86 s.", "PBEsol+U DFPT Γ-point phonons, permittivity and Born charges with their ground state (20 atoms, 48 k-points, further k-points of its own for the field's response, spin-polarised): 1.9 min on 16 vCPUs (AMD EPYC).", "Together these used 9.4 vCPU-hours."]}}